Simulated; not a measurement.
{"formula": "ZnInVCl6", "space_group": "C2", "property": "magnetic ground state among collinear orders", "method": {"name": "r²SCAN+U+rVV10 (U = 1 eV on V)", "program": "dft", "known_error": "On oxides and halides with a U in our tests, it told rightly whether a magnet has a net moment or is an antiferromagnet in 158 of 184, missed measured ordered moments by 0.3 μB on average, and gave an order to 10 of 11 that really have none. Its competing phases and elements may have used any of our builds. Put on one zero, their energies agreed within 0.13 meV per atom in nine of ten, but about one magnetic run in fifty ended in another state."}, "notes": ["The moments are spins alone, and a site's is that within a sphere whose radius is about 0.4 of its atom's shortest bond.", "In our tests on five chlorides and bromides, the gap in r²SCAN with a U was up to 1.5 eV too narrow.", "With a U, an order of the d orbitals can distort a crystal far more than it really does."], "caution": "Some of these results are doubtful; see the notes after them.", "values": {"magnetic_order": "ferromagnetic", "kind_of_order_is_decided_in_this_method": false, "net_moment_μB_per_formula_unit": 2.0, "magnetisation_T": 0.1, "site_moments_μB": {"V": 1.77}, "list_of_orders": [{"order": "parallel spins", "energy_meV_per_magnetic_atom": 0}, {"order": "spins opposed in all of the V–V pairs at 6.28 Å and all at 6.78 Å", "energy_meV_per_magnetic_atom": 0.4}, {"order": "spins opposed in half of the V–V pairs at 6.28 Å and none at 6.78 Å", "energy_meV_per_magnetic_atom": 0.4}, {"order": "spins opposed in all of the V–V pairs at 6.28 Å and none at 6.78 Å", "energy_meV_per_magnetic_atom": 0.5}]}, "structure": {"cell": {"a": 6.328, "b": 10.845, "c": 6.776, "beta": 91.16}, "sites": [["Zn", "2a", 0, 0, 0], ["In", "2b", 0, 0.67, 0.5], ["V", "2a", 0, 0.3374, 0], ["Cl", "4c", 0.1238, 0.1712, 0.2066], ["Cl", "4c", 0.1829, 0.4791, 0.2065], ["Cl", "4c", 0.1914, 0.8514, 0.2028]], "relaxed_in": "r²SCAN+U+rVV10 (U = 1 eV on V)", "starting_structure": "a calculated one from the Alexandria database"}, "ground_state": {"method": "r²SCAN+U+rVV10", "program": "dft", "energy_above_hull_meV_per_atom": 106}, "notes_on_the_results": {"notes": ["By their coarse meshes of k-points, the list's energies can be several meV off.", "The lowest orders that were compared lie within 1 meV per magnetic atom of each other, so in this method the crystal would order only below about 10 K, if at all, unless other pairs of spins couple more strongly.", "The crystal's relaxation began in space group P312 with 9 atoms in the primitive cell, and didn't keep that symmetry.", "The magnetic order is undecided, since the lowest states are too close to rank with confidence. One of them has opposed spins and no net moment, and the values are for another.", "This is the lowest state found from seven collinear starts. The list's distances and energies, per V, are from rougher runs with fewer k-points, on the structure relaxed from parallel spins. With the full k-points, and relaxed only where that promised a gain, the best other state lies 0.3 meV per V higher. The gap depends on the order: in r²SCAN+U+rVV10 and on the same k-points, another state, with opposed spins and no net moment, has a gap that is 0.10 eV wider. The list leaves out further states, from +0.7 up.", "The electrons with a U may settle in several states, and this is the lowest that a search found in this cell. The orbitals with a U have less symmetry than the starting structure, and the atoms were free to follow. A run that starts from free atoms' orbitals, with high parallel spins, ends instead in a metal. That lies 32 meV per atom above the lowest state that a search of the orbitals finds, with both on a starting guess that a learned potential had relaxed and DFT hadn't."]}}